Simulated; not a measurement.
{"formula": "Al2P2Se6", "space_group": "R3", "property": "refractive index and optical absorption", "method": {"name": "r²SCAN+rVV10 by independent particles, moved to HSE06's gap, without excitons, local fields, phonons or spin–orbit coupling", "program": "dft", "known_error": "In our tests on 54 crystals with direct gaps over 1.2 eV, it missed the refractive index measured below the gap by 3% on average, while Abbe numbers were about a quarter too high, and absorption near the edge was often only half the measured."}, "notes": ["Local fields would lower the index and the absorption most for light polarised perpendicular to its layers. In our tests on four layered semiconductors, that index less the one within the layers was 0.2 to 0.6 too high, so a large birefringence may be half the real one, and a small one many times too small or of the wrong sign.", "The onsets share the error of HSE06's gap. In our tests on 150 semiconductors to which it gave 1 to 4 eV, HSE06 missed the measured gap by 0.3 eV on average, and was up to about 1 eV too narrow in ionic ones.", "Coordinates of k are in the reciprocal axes of the conventional cell."], "caution": "The crystal's structure or ground state is in some doubt; see the notes after the results.", "values": {"refractive_index_at_long_wavelengths": 3.11, "electronic_permittivity": 9.64, "refractive_index_at_589_nm": 4.03, "refractive_index_at_589_nm_by_polarisation": {"across c": 4.48, "along c": 2.9}, "birefringence_at_long_wavelengths": 0.676, "birefringence_at_589_nm": 1.579, "abbe_number": null, "onset_of_direct_absorption_at_1_per_μm_eV": 1.68, "onset_above_band_gap_eV": 0.58, "onset_of_direct_absorption_at_10_per_μm_eV": 2.25, "direct_absorption_at_589_nm_per_μm": 5.7, "efficiency_of_an_ideal_solar_cell_0.5_μm_thick_by_direct_absorption_percent": 16.6}, "structure": {"cell": {"a": 6.424, "c": 19.122}, "sites": [["Al", "3a", 0, 0, 0], ["Al", "3a", 0, 0, 0.3334], ["P", "3a", 0, 0, 0.5826], ["P", "3a", 0, 0, 0.7029], ["Se", "9b", -0.0021, 0.6747, 0.7488], ["Se", "9b", 0.0492, 0.3335, 0.9237]], "relaxed_in": "r²SCAN+rVV10", "starting_structure": "a calculated one from the Open Quantum Materials Database"}, "ground_state": {"method": "r²SCAN+rVV10", "program": "dft", "energy_above_hull_meV_per_atom": 86, "magnetic_order": "none"}, "notes_on_the_results": {"notes": ["Every transition is moved up by 0.39 eV, which makes the least direct gap 1.67 eV, as in HSE06. The band gap in HSE06 is 1.11 eV, and without phonons nothing is absorbed between the two.", "The transition across r²SCAN+rVV10's least direct gap, at a point near k = (0.15, 0.04, 0.11), is weak: its Kane energy 2|p|²/m is 0.03 eV, as a mean over polarisations (0.03 across c and 0.04 along c). The first transition at that point whose mean Kane energy is 1 eV or more lies 0.73 eV higher.", "The polarisations' onsets lie close together: their spread, from where one reaches 1 per μm to where all do, is 0.03 eV.", "Up to 9 eV, the mean ε₂, smoothed by 0.1 eV, has peaks of 13 at 2.4 eV, 12 at 4.4 eV, 11 at 5.9 eV and 9.9 at 7.1 eV.", "Light of 589 nm lies above the direct gap, so the index there is the real part of a complex one, which we haven't tested and which can change fast with the wavelength. The mean index doesn't rise from 656 nm to 486, where it is 3.52 and 2.57, so it has no Abbe number.", "Sunlight (AM1.5G) offers 44.1 mA/cm² above the band gap of 1.11 eV, of which a film 500 nm thick on a mirror, with no reflection at its front, absorbs 22.6 by direct transitions. With only the radiative loss of a perfect absorber with that gap, a film's efficiency would be 16.6%. With so indirect a gap a real film also absorbs with a phonon's help, as silicon does, and could be far more efficient.", "The remaining notes are on the crystal's structure and ground state.", "At its size, the gap in r²SCAN+rVV10 is typically 20 to 40% too narrow, by our tests, and can be under half the real one."]}, "run_times": {"this_property": ["HSE06 single point with band energies (10 atoms, 81 k-points, bands at 4 k-points): 40 s on 16 vCPUs (AMD EPYC).", "r²SCAN+rVV10 single point with independent-particle optics (10 atoms, 196 k-points, 99 bands, k·p interpolation between the k-points): 60 s on 4 vCPUs (AMD EPYC).", "r²SCAN+rVV10 single point with independent-particle optics (10 atoms, 196 k-points, 1 k-point for the optics, 16 empty bands): 50 s on 4 vCPUs (AMD EPYC).", "Together these used 18 vCPU-minutes."]}}